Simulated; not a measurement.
{"material": "amorphous La₂Si₂O₇", "defect": "interstitial K", "method": "These results are calculated by density functional theory, in the hybrid HSE06 unless a key names another functional. The film is modelled by 6 periodic cells, with no surface, which were chosen from 8 for a low energy, a wide gap and few dangling bonds. First the learned potential PET-MAD-S 1.6 quenched them from the melt at about 70 K/ps, with springs to keep hot anions from pairing. r²SCAN then aged each by keeping whichever of over 100 local disturbances lowered it, and r²SCAN+rVV10 relaxed it to zero stress. Plain r²SCAN then relaxed its atoms once more. Each site is a random hollow of a cell. The film only relaxes about the defect, and isn't melted or annealed with it, so an impurity that was there during growth may be bonded otherwise. The search can move the defect by a bond or more, and to another place at each charge. Our plane-wave PAW DFT code relaxed each charge at fixed volume and spin, first in r²SCAN (500 eV) from distorted starts and from the neighbouring charges' structures, and then in HSE06 (450 eV) from the best of those, at Γ. Spin–orbit coupling and zero-point motion are left out. Charged cells have Kumagai and Oba's correction, and vertical levels that of Gake et al., both in our own code, with the film's dielectric constants from perturbation theory in r²SCAN, at Γ in one to three of its cells.", "known_error": "In our tests, mostly on vacancies, H and main-group guests in oxides and nitrides, a site's thermodynamic level in HSE06 moved by 0.05 eV in VASP at the same structures (root mean square), by 0.2 in a cell four times as large, and by 0.2 with 60% more starts, which moved a mean of six sites by 0.1. Most hardly moved, and a few by 1 eV or more. Those starts moved HSE06's vertical levels by 0.4 eV, and formation energies in both HSE06 and r²SCAN by 0.2, apart from two sites in Si₃N₄. Where we compared them, HSE06's gaps of such cells lay from about 1.5 eV under measured ones (SiO₂ and AlN) to about 1 over (Nb₂O₅), so whether a level near an edge is in a real film's gap isn't settled.", "check_against_measurements": "In HSE06, eleven vertical levels in amorphous oxides were 0.9 eV from measured absorption, photoemission and detrapping energies (root mean square), which misses our bar of 0.6, though an absorption also has the attraction that these leave out. The error in a change was 1.2 eV, against 2.1 for predicting none. HSE06's thermodynamic levels in two silicate glasses failed against redox potentials in melts: under 80% of pairs were in order, and changes were worse than predicting none. A melt compensates each charge and these cells don't, and the errors follow the defect's charge, by about 1 eV for each unit.", "definitions": "A level is the Fermi level at which two relaxed charges are equal in energy, whatever barrier lies between them. A vertical level keeps the atoms of its first charge, and has no attraction between electron and hole. Each method's edges are its own highest filled and lowest empty levels of the same cell with nothing added. They can be tail states, and they and the film's own traps can lie on the miscoordinated atoms that a fast quench leaves. U is the level at which a charge gains an electron less that at which it loses one. It is given only at sites where every carrier is on or beside the defect, and the spin on the K changes in both steps with no bond between anions made or broken, so its mean needn't be the difference of the mean levels. A carrier counts as spread if under about half of it lies in a sphere of 15 atoms' volume. So small a cell can't hold a shallow, hydrogen-like state. A state with no unpaired electron is spin-restricted. Each method has its own state of each charge, which is the lowest that it found, except that one with a spread carrier has to be 0.7 eV lower to count, and one with a carrier trapped elsewhere 0.5 eV. Charges that weren't tried can be lower, as the film itself can trap further carriers. A bond is any contact within 0.45 Å of the covalent radii's sum that no third atom bridges at over 80°. Formation energies have the Fermi level at the method's own valence edge, and exchange atoms with bcc K. They leave out what the glass itself gained, where undoing the defect shows a gain. If the K held all the change, its formal valence would be the charge. An atom's spin or share is that in its Voronoi cell.", "charges_tried": ["+1", "0"], "site": "6 of 6", "place_angstrom": [9.13, 6.16, 7.96], "the_host_cells_atoms_by_number_of_bonds_in_r2scan": {"La": {"6": 3, "7": 9, "8": 8}, "O": {"2": 5, "3": 45, "4": 20}, "Si": {"4": 20}}, "structure_before_relaxing_made_from_the_r2scan_host": {"lattice_angstrom": [[11.977, -0.311, 0.285], [-0.309, 11.547, -0.32], [0.277, -0.315, 11.584]], "positions_angstrom": {"La1": [6.48, 7.74, 9.42], "La2": [6.66, 2.02, 5.07], "La3": [6.73, 9.96, 1.28], "La4": [5.47, 8.17, 4.59], "La5": [9.79, 0.38, -0.18], "La6": [0.75, 9.2, 0.28], "La7": [9.28, 1.43, 8.03], "La8": [9.36, 7.27, 3.29], "La9": [0.95, -0.21, 9.03], "La10": [10.35, 4.17, 1.32], "La11": [0.18, 10.12, 3.99], "La12": [3.38, 5.8, 7.99], "La13": [4.55, 1.27, 8.06], "La14": [1.19, 6.81, 2.99], "La15": [9.71, 8.81, 7.21], "La16": [10.14, 1.26, 3.69], "La17": [2.3, 3.26, 2.92], "La18": [10.43, 4.46, 5.61], "La19": [10.85, 5.68, 9.47], "La20": [4.13, 1.22, 0.53], "O21": [10.9, 0.72, 9.35], "O22": [4.3, 6.11, 5.93], "O23": [7.11, 6.42, 4.7], "O24": [6.88, 0.84, 7.22], "O25": [5.88, 3.31, 6.88], "O26": [1.76, 9.28, 9.64], "O27": [8.2, 0.31, 10.0], "O28": [4.76, 9.42, 2.6], "O29": [12.27, -0.19, 2.82], "O30": [6.24, 9.87, 10.7], "O31": [9.47, 3.77, 10.65], "O32": [1.03, 2.46, 6.84], "O33": [11.06, 7.54, 11.03], "O34": [10.6, 5.21, 3.43], "O35": [10.61, 9.65, 9.42], "O36": [6.36, 10.16, 8.28], "O37": [7.37, 7.7, 7.06], "O38": [9.0, 10.79, 2.36], "O39": [4.6, 4.47, 3.8], "O40": [3.07, 10.6, 7.9], "O41": [2.05, 1.42, 4.75], "O42": [12.03, 2.73, 4.66], "O43": [4.12, 8.09, 8.87], "O44": [1.0, 4.77, 1.53], "O45": [1.9, 1.77, 1.2], "O46": [6.54, 0.85, 1.4], "O47": [1.96, 8.95, 2.43], "O48": [4.11, 1.54, 3.18], "O49": [1.06, 5.03, 7.97], "O50": [8.48, 10.72, 6.93], "O51": [2.17, 5.01, 4.57], "O52": [11.52, 7.1, 7.72], "O53": [6.55, 3.22, 2.64], "O54": [7.26, 5.24, 10.86], "O55": [7.47, 9.0, 3.43], "O56": [11.27, 1.8, 1.48], "O57": [9.02, 2.71, 5.3], "O58": [3.42, 3.42, 8.47], "O59": [4.2, 3.59, 1.38], "O60": [4.5, 0.99, 5.71], "O61": [8.79, 9.69, -0.13], "O62": [8.8, 2.25, 1.72], "O63": [9.44, 6.7, 5.76], "O64": [9.03, 7.57, 9.39], "O65": [5.59, 0.6, 10.04], "O66": [7.43, 3.43, 8.99], "O67": [1.95, 6.67, 11.94], "O68": [12.51, -0.58, 11.76], "O69": [2.17, 8.09, 7.31], "O70": [0.2, 9.83, 6.65], "O71": [2.98, 1.52, 10.12], "O72": [0.68, 7.87, 5.06], "O73": [5.75, 5.52, 8.5], "O74": [10.85, 3.44, 7.93], "O75": [9.69, 9.52, 4.64], "O76": [3.6, 6.93, 3.56], "O77": [2.86, 10.77, 3.8], "O78": [0.92, 2.81, 9.33], "O79": [5.92, 5.64, 1.75], "O80": [5.99, 10.03, 5.71], "O81": [2.6, 4.29, 10.76], "O82": [3.07, 10.71, 0.98], "O83": [12.04, 4.78, 11.23], "O84": [7.89, 5.05, 6.98], "O85": [8.52, 6.01, 1.39], "O86": [11.41, 8.09, 2.69], "O87": [8.15, 0.09, 4.7], "O88": [11.52, 0.4, 5.7], "O89": [6.63, 7.78, 0.38], "O90": [7.19, 2.75, 11.6], "Si91": [0.62, 1.9, 5.38], "Si92": [2.9, 9.1, 8.48], "Si93": [7.22, 2.29, 1.43], "Si94": [6.64, 4.35, 7.83], "Si95": [7.87, 3.77, 10.53], "Si96": [0.68, 8.25, 6.63], "Si97": [6.78, -0.47, 9.98], "Si98": [7.84, 6.48, 6.12], "Si99": [3.25, 9.93, 2.38], "Si100": [8.46, 10.24, 3.81], "Si101": [5.3, 4.27, 2.32], "Si102": [7.05, 6.28, 0.76], "Si103": [0.5, 1.01, 1.19], "Si104": [1.53, 5.15, 11.66], "Si105": [9.93, 8.52, 10.4], "Si106": [0.46, 3.54, 7.94], "Si107": [3.66, 5.65, 4.53], "Si108": [6.85, 10.77, 6.81], "Si109": [3.55, 0.76, 4.46], "Si110": [2.51, 3.01, 9.75], "K111": [9.13, 6.16, 7.96]}}, "gap_in_hse06_ev": 5.77, "gap_in_r2scan_ev": 4.46, "levels": [{"charges": "+1/0", "above_valence_edge_in_hse06_ev": 4.82, "below_conduction_edge_in_hse06_ev": 0.94, "above_valence_edge_in_r2scan_ev": 3.94, "notes_on_hse06": ["Here a carrier lies mainly on the film's atoms beyond the defect's first neighbours at charge 0, in a trap that the film has anyway or that the defect made."]}], "states_in_hse06": [{"charge": "+1", "unpaired_electrons": 0, "lowest_of_the_charges_tried_at_fermi_levels": "below 4.82 eV", "formation_energy_in_r2scan_ev": -2.95, "correction_included_in_hse06_ev": 0.26, "bonds_of_the_added_K": "O at 2.67, O at 2.69, O at 2.75, O at 2.77, O at 2.85, O at 2.97, O at 3.06, O at 3.08 Å", "unpaired_electrons_tried_in_either_method": [0], "starts": {"HSE06": 1, "r²SCAN": 7}, "largest_force_ev_per_angstrom": 0.027, "relaxed_positions_of_atoms_that_moved_over_0.15_angstrom": {"La3": [6.9, 9.95, 1.24], "La5": [9.8, 0.77, -0.35], "La6": [0.63, 9.53, 0.52], "La7": [9.33, 1.36, 7.78], "La12": [3.62, 5.66, 7.84], "La19": [12.54, 6.67, 9.72], "O21": [10.93, 0.72, 9.14], "O22": [4.34, 6.2, 5.81], "O26": [1.73, 9.08, 9.71], "O29": [12.32, -0.27, 2.67], "O31": [9.4, 3.09, 10.82], "O32": [1.13, 2.56, 6.77], "O33": [11.03, 7.75, 11.11], "O35": [10.77, 9.62, 9.31], "O41": [1.95, 1.31, 4.7], "O46": [6.52, 0.76, 1.58], "O49": [1.22, 5.06, 7.97], "O54": [7.54, 5.01, 10.93], "O61": [8.92, 10.05, -0.17], "O64": [8.9, 7.89, 9.45], "O67": [1.79, 6.72, 11.68], "O68": [12.49, -0.41, 11.65], "O72": [0.77, 7.97, 4.99], "O74": [10.92, 3.44, 7.79], "O89": [6.78, 7.69, 0.29], "O90": [6.98, 2.57, 11.69], "Si95": [7.85, 3.43, 10.62], "Si105": [9.93, 8.73, 10.4], "K111": [9.67, 5.34, 9.22]}}, {"charge": "0", "unpaired_electrons": 1, "carriers": "some trapped elsewhere in the film", "lowest_of_the_charges_tried_at_fermi_levels": "above 4.82 eV", "formation_energy_in_r2scan_ev": 0.99, "bonds_of_the_added_K": "O at 2.67, O at 2.70, O at 2.78, O at 2.79, O at 2.83, O at 2.94, O at 3.05, O at 3.12 Å", "atoms_with_most_spin": [{"atom": "La16", "spin": 0.27, "from_the_added_atom_angstrom": 6.8, "bonds": "O at 2.42, O at 2.50, O at 2.54, O at 2.54, O at 2.56, O at 2.64, O at 2.65, O at 2.92 Å"}, {"atom": "La10", "spin": 0.2, "from_the_added_atom_angstrom": 4.2, "bonds": "O at 2.44, O at 2.44, O at 2.50, O at 2.51, O at 2.61, O at 2.63, O at 2.76 Å"}, {"atom": "La18", "spin": 0.17, "from_the_added_atom_angstrom": 3.9, "bonds": "O at 2.31, O at 2.34, O at 2.49, O at 2.50, O at 2.53, O at 2.99 Å"}], "other_minima": [{"uncorrected_energy_over_this_in_hse06_ev": 0.08, "unpaired_electrons": 1}], "unpaired_electrons_tried_in_either_method": [1], "starts": {"HSE06": 2, "r²SCAN": 14}, "largest_force_ev_per_angstrom": 0.046, "relaxed_positions_of_atoms_that_moved_over_0.15_angstrom": {"La3": [6.9, 9.95, 1.23], "La5": [9.79, 0.78, -0.35], "La6": [0.64, 9.53, 0.53], "La7": [9.33, 1.37, 7.75], "La12": [3.62, 5.68, 7.83], "La18": [10.36, 4.38, 5.43], "La19": [12.54, 6.65, 9.75], "O21": [10.94, 0.72, 9.14], "O22": [4.37, 6.19, 5.8], "O26": [1.74, 9.06, 9.71], "O28": [4.82, 9.43, 2.45], "O29": [12.31, -0.27, 2.67], "O31": [9.4, 3.06, 10.8], "O32": [1.21, 2.56, 6.78], "O33": [11.02, 7.76, 11.11], "O34": [10.81, 5.5, 3.42], "O35": [10.76, 9.62, 9.29], "O40": [3.04, 10.54, 8.04], "O41": [1.93, 1.23, 4.72], "O46": [6.42, 0.74, 1.52], "O49": [1.23, 5.08, 7.96], "O54": [7.58, 5.01, 10.93], "O57": [8.91, 2.58, 5.5], "O61": [8.89, 10.04, -0.21], "O64": [8.92, 7.86, 9.42], "O67": [1.77, 6.71, 11.71], "O68": [12.5, -0.42, 11.66], "O72": [0.78, 8.0, 5.0], "O74": [10.96, 3.43, 7.69], "O86": [11.46, 8.29, 2.72], "O88": [11.43, 0.52, 5.82], "O89": [6.79, 7.68, 0.29], "O90": [6.95, 2.58, 11.66], "Si93": [7.12, 2.17, 1.49], "Si95": [7.87, 3.43, 10.61], "Si102": [7.18, 6.19, 0.74], "Si105": [9.93, 8.73, 10.38], "K111": [9.69, 5.29, 9.15]}}]}